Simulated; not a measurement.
{"formula": "MgCo6Ge6", "space_group": "P6/mmm", "property": "phonon-limited electrical resistivity", "method": {"name": "An attempt at harmonic phonons and their coupling to the electrons by linear response in r²SCAN, without spin–orbit coupling", "program": "dft", "known_error": "In our tests, several metals that have been made had an imaginary phonon in PBEsol, and of the 48 that didn't, three had one in r²SCAN."}, "notes": ["The remaining notes are on the crystal's structure and ground state.", "r²SCAN puts the magnetic metals Cr, Fe and Co too low in energy beside many of their compounds, so one that has been made can seem unstable, most of all where that element is among its competing phases."], "values": {"resistivity_300K_microohm_cm": null}, "structure": {"cell": {"a": 5.017, "c": 7.622}, "sites": [["Mg", "1a", 0, 0, 0], ["Co", "6i", 0.5, 0, 0.2502], ["Ge", "2c", "1/3", "2/3", 0], ["Ge", "2d", "1/3", "2/3", 0.5], ["Ge", "2e", 0, 0, 0.3373]], "relaxed_in": "r²SCAN", "starting_structure": "a measured one from the Crystallography Open Database"}, "ground_state": {"method": "r²SCAN", "program": "dft", "energy_above_hull_meV_per_atom": 50, "magnetic_order": "none"}, "notes_on_the_results": {"notes": ["No value is given. In r²SCAN it has an imaginary harmonic phonon, of 13.2i meV at q = (0, 0, 0.5) in the reciprocal axes of the cell that is given. The crystal may distort, or be held by its atoms' own motion, or the functional may be wrong. In that phonon, Co has 100% of the atoms' mean square displacement. That displacement is 100% in the plane of a and b. Of the mean square motion between Co and its nearest neighbours (Ge and Co), 10% is along the bonds and the rest across them."]}, "run_times": {"this_property": ["r²SCAN single point, 2 runs (13 atoms): 13 s (75 k-points) and 16 s (700 k-points) on 4 vCPUs.", "r²SCAN relaxation (13 atoms, 320 k-points, 2 steps): 4 s on 16 vCPUs (Intel Xeon).", "r²SCAN DFPT electron–phonon coupling with its ground state, Boltzmann resistivity and Eliashberg equations, stopped early after an imaginary phonon (13 atoms, 144 k-points, 18-point q-mesh): 2.8 min on 60 vCPUs (Intel Xeon).", "Together these used 2.8 vCPU-hours."]}}